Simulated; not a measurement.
{"formula": "Sr2CaAlO4F", "space_group": "Fmmm", "property": "refractive index and optical absorption", "method": {"name": "r²SCAN by independent particles, moved to HSE06's gap, without excitons, local fields, phonons or spin–orbit coupling", "program": "dft", "known_error": "In our tests on 54 crystals with direct gaps over 1.2 eV, it missed the refractive index measured below the gap by 3% on average, while Abbe numbers were about a quarter too high, and absorption near the edge was often only half the measured."}, "notes": ["The onsets share the error of HSE06's gap. In our tests on 19 crystals other than halides to which it gave over 6 eV, HSE06 missed the measured gap, mostly an edge of absorption, by 0.65 eV on average, and was usually too narrow.", "Coordinates of k are in the reciprocal axes of the conventional cell.", "The remaining notes are on the crystal's structure and ground state.", "The gap in r²SCAN is typically 20 to 30% too narrow, by our tests."], "structure": {"cell": {"a": 9.25, "b": 9.504, "c": 10.973}, "sites": [["Sr", "8f", 0.25, 0.25, 0.25], ["Sr", "8h", 0, 0.1674, 0], ["Ca", "8g", 0.3316, 0, 0], ["Al", "8i", 0, 0, 0.2496], ["O", "16m", 0, 0.1404, 0.3543], ["O", "16n", 0.1475, 0, 0.1455], ["F", "8e", 0.25, 0.25, 0]], "relaxed_in": "r²SCAN", "starting_structure": "a calculated one from the Materials Project"}, "values": {"refractive_index_at_long_wavelengths": 1.75, "electronic_permittivity": 3.07, "refractive_index_at_589_nm": 1.77, "birefringence_at_long_wavelengths": 0.008, "birefringence_at_589_nm": 0.009, "abbe_number": 55, "onset_of_direct_absorption_at_1_per_μm_eV": 6.64, "onset_above_band_gap_eV": 0.54, "onset_of_direct_absorption_at_10_per_μm_eV": 7.26, "direct_absorption_at_589_nm_per_μm": 0, "efficiency_of_an_ideal_solar_cell_0.5_μm_thick_by_direct_absorption_percent": 0.0}, "ground_state": {"method": "r²SCAN", "program": "dft", "energy_above_hull_meV_per_atom": 15, "magnetic_order": "none"}, "notes_on_the_results": {"notes": ["Every transition is moved up by 0.98 eV, which makes the least direct gap 6.49 eV, as in HSE06. The band gap in HSE06 is 6.10 eV, and without phonons nothing is absorbed between the two.", "The transition across r²SCAN's least direct gap, at the zone-boundary point k = (1, 0, 0), is forbidden or nearly so: its Kane energy 2|p|²/m is under 0.01 eV. The first transition at that point whose mean Kane energy is 1 eV or more lies 1.00 eV higher.", "The polarisations' onsets lie close together: their spread, from where one reaches 1 per μm to where all do, is 0.07 eV.", "Up to 13 eV, the mean ε₂, smoothed, has a peak of 4.8 at 9.5 eV."]}, "run_times": {"this_property": ["HSE06 single point with band energies (18 atoms, 3×3×3 k-mesh, bands at 6 k-points): 18 s on 16 vCPUs (AMD EPYC).", "r²SCAN single point with independent-particle optics, 2 runs (18 atoms, 75 k-points): 18 s (1 k-point for the optics, 67 empty bands) and 3.6 min (87 empty bands) on 4 vCPUs (AMD EPYC).", "Together these used 20 vCPU-minutes."]}}